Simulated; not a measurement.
{"formula": "La3BeInS7", "space_group": "P6_3", "property": "surface energy and band edges", "of": {"face": "(1 0 -1 2)", "terminations": ["S (out of LaS2), with half a plane of S at 0.31 Å, half a plane of S at 0.49 Å, LaS2 (out of LaBeS3) at 0.94 Å, LaS at 1.18 Å, S at 1.44 Å, La at 1.59 Å and LaIn2 at 2.18 Å beneath it as cut", "Be, with S at 0.12 Å, BeS (out of LaBeS3) at 0.98 Å, S at 1.19 Å, half a plane of S at 1.32 Å, half a plane of S at 1.52 Å, LaS (out of LaS2) at 1.84 Å and La at 2.18 Å beneath it as cut"]}, "method": {"name": "r²SCAN on a slab", "program": "dft"}, "notes": ["The cut isn't flat, but goes round some atoms.", "The cut breaks 7.3 La–S (3.00 to 3.12 Å), 3.1 In–S (2.59 to 2.65 Å) and 2.1 Be–S (2.15 Å) bonds per nm², besides 4.2 La–S (3.71 Å) and 1.0 In–In (3.11 Å) contacts, for the two new faces together.", "The slab's two sides differ, so its energy and stress are their means, and any pair of numbers is in the order of the terminations.", "The slab is bare and stoichiometric. A learned potential (PET-OMat) chose its cut.", "The remaining notes are on the crystal's structure and ground state.", "The gap in r²SCAN is typically 20 to 30% too narrow, by our tests."], "caution": "Some of these results are doubtful; see the notes after them.", "values": {"mean_surface_energy_J_per_m2": null, "ionisation_energy_eV": null, "electron_affinity_eV": null}, "structure": {"cell": {"a": 10.202, "c": 6.213}, "sites": [["La", "6c", 0.1416, 0.3947, 0], ["Be", "2b", "1/3", "2/3", 0.4124], ["In", "2a", 0, 0, 0.2943], ["S", "2b", "1/3", "2/3", 0.759], ["S", "6c", 0.0871, 0.2364, 0.5525], ["S", "6c", 0.1133, 0.5916, 0.282]], "relaxed_in": "r²SCAN", "starting_structure": "a calculated one from the Materials Project", "slab": {"atoms": 144, "thickness_A": 17.6, "surface_cell": {"a": 10.2, "b": 18.73, "gamma": 90.0}}}, "ground_state": {"method": "r²SCAN", "program": "dft", "energy_above_hull_meV_per_atom": 76, "magnetic_order": "none"}, "notes_on_the_results": {"notes": ["As cut, the slab has an electric field inside, from a polar cut or from charge that passes between its sides, and it wasn't relaxed. Another termination of this face needn't have one. Such a field tilts a slab's levels, and makes its energy depend on its thickness. So its figures are unreliable, and none is given as a value."], "on_the_method": {"known_error": "None applies, since it gives no value."}}, "run_times": {"this_property": ["The learned potential PET-OMat, first guess at the structure, which DFT may not use (24 atoms): 6 s on 4 vCPUs (AMD EPYC).", "The learned potential PET-OMat, screening and relaxations of candidate slabs, 6 runs: from 58 s (at most 128 atoms, 1 face) to 6.9 min (at most 128 atoms, 13 faces) on 16 vCPUs (AMD EPYC), summing to 16 min.", "r²SCAN single point, 20 runs: from 20 s (24 atoms, 36 k-points) to 7.9 min (96 atoms, 30 k-points, cell with vacuum) on 16 vCPUs (Intel Xeon), summing to 49 min.", "r²SCAN single point (144 atoms, 18 k-points, cell with vacuum): 9.7 min on 32 vCPUs (Intel Xeon).", "r²SCAN single point, 5 runs (24 atoms): from 16 s (16 k-points) to 94 s (63 k-points) on 4 vCPUs (Intel Xeon), summing to 3.6 min.", "r²SCAN relaxation in a fixed cell, 4 runs (cell with vacuum): from 62 s (48 atoms, 6 k-points, 7 steps) to 3.4 min (96 atoms, 6 k-points, 7 steps) on 16 vCPUs, summing to 7.8 min.", "r²SCAN single point with band energies, 2 runs (bands at 14 k-points, cell with vacuum): 2.8 min (72 atoms, 8 k-points) and 6.2 min (96 atoms, 9 k-points) on 16 vCPUs (Intel Xeon).", "r²SCAN single point with band energies, 2 runs (24 atoms, bands at 1 k-point): 24 s (16 k-points) and 40 s (36 k-points) on 4 vCPUs (Intel Xeon).", "HSE06 single point with band energies (24 atoms, 36 k-points, bands at 2 k-points): 64 s on 32 vCPUs (Intel Xeon).", "HSE06 single point, 2 runs (4 k-points, cell with vacuum): 75 s (48 atoms) and 5.9 min (72 atoms) on 16 vCPUs (Intel Xeon).", "Together these used 30 vCPU-hours.", "These runs were for 6 cuts of its faces together."]}}